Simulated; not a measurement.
{"formula": "CuHPO3·2H2O", "space_group": "P2_1/c", "property": "electric field gradients and quadrupole couplings", "method": {"name": "r²SCAN+rVV10", "program": "dft", "known_error": "In our tests on 74 crystals, none a known magnet or with a U, 83 quadrupole couplings lay typically 10% from the measured ones, but small ones can be far off, and in four salts with nearly degenerate d orbitals Fe's Mössbauer splittings were mostly 1.6 to 3 times too large."}, "notes": ["The gradients are for atoms at rest. Vzz is the tensor's principal value of largest size. A coupling is the size of eQVzz/h, for the isotope's tabulated quadrupole moment Q (Stone, IAEA, INDC(NDS)-0833, 2021). A site's number counts its element's sites in the structure's order.", "The gradients are those of the magnetic state, whose order, uneven filling of the orbitals or slight distortion can give a site a gradient or an asymmetry that the structure's symmetry forbids. Where it makes a site's atoms differ, the largest is given. An NQR line leaves out the hyperfine field of that order, which would split it.", "Our tests had no ²H. Where water or a CH₃, NH₃ or NH₄ group turns, a measured coupling is an average, and can be far smaller.", "The remaining notes are on the crystal's structure and ground state.", "r²SCAN binds monovalent Cu in oxides too weakly against divalent Cu and the metal, by about 0.1 eV for each Cu atom in our test against measurement. So it makes Cu₂O unstable against CuO and Cu, though the real one is stable.", "Without a U, the gap in r²SCAN+rVV10 of a compound with moments on an open d shell can be several times too narrow.", "r²SCAN+rVV10 can choose the wrong magnetic order, or give one to a crystal that really has none."], "values": {"sites": {"Cu": {"Vzz_1e21_V_per_m2": -17.8, "asymmetry": 0.48, "Vzz_axis": "at 88° to its shortest bond (to O)", "isotope": "63Cu", "quadrupole_coupling_size_MHz": 94.7, "highest_NQR_line_MHz": 49.1}, "H1": {"Vzz_1e21_V_per_m2": 1.71, "asymmetry": 0.01, "isotope": "2H", "quadrupole_coupling_size_MHz": 0.118, "highest_NQR_line_MHz": 0.089}, "H2": {"Vzz_1e21_V_per_m2": 2.72, "asymmetry": 0.11, "isotope": "2H", "quadrupole_coupling_size_MHz": 0.188, "highest_NQR_line_MHz": 0.146}, "H3": {"Vzz_1e21_V_per_m2": 3.82, "asymmetry": 0.12, "isotope": "2H", "quadrupole_coupling_size_MHz": 0.264, "highest_NQR_line_MHz": 0.206}, "H4": {"Vzz_1e21_V_per_m2": 3.57, "asymmetry": 0.13, "isotope": "2H", "quadrupole_coupling_size_MHz": 0.246, "highest_NQR_line_MHz": 0.193}, "H5": {"Vzz_1e21_V_per_m2": 3.13, "asymmetry": 0.08, "isotope": "2H", "quadrupole_coupling_size_MHz": 0.216, "highest_NQR_line_MHz": 0.167}, "P": {"Vzz_1e21_V_per_m2": -2.16, "asymmetry": 0.33}, "O1": {"Vzz_1e21_V_per_m2": 9.33, "asymmetry": 0.37, "isotope": "17O", "quadrupole_coupling_size_MHz": 5.78, "highest_NQR_line_MHz": 1.69}, "O2": {"Vzz_1e21_V_per_m2": 8.79, "asymmetry": 0.51, "isotope": "17O", "quadrupole_coupling_size_MHz": 5.44, "highest_NQR_line_MHz": 1.56}, "O3": {"Vzz_1e21_V_per_m2": 8.36, "asymmetry": 0.43, "isotope": "17O", "quadrupole_coupling_size_MHz": 5.18, "highest_NQR_line_MHz": 1.5}, "O4": {"Vzz_1e21_V_per_m2": -10.7, "asymmetry": 0.76, "isotope": "17O", "quadrupole_coupling_size_MHz": 6.6, "highest_NQR_line_MHz": 1.82}, "O5": {"Vzz_1e21_V_per_m2": -13.7, "asymmetry": 0.76, "isotope": "17O", "quadrupole_coupling_size_MHz": 8.51, "highest_NQR_line_MHz": 2.34}}}, "structure": {"cell": {"a": 7.062, "b": 7.198, "c": 8.766, "beta": 110.49}, "sites": [["Cu", "4e", 0.2276, 0.0314, 0.0844], ["H", "4e", 0.1275, 0.5541, 0.9271], ["H", "4e", 0.284, 0.2491, 0.3812], ["H", "4e", 0.3607, 0.5549, 0.2553], ["H", "4e", 0.4182, 0.0816, 0.6413], ["H", "4e", 0.5025, 0.1982, 0.01], ["P", "4e", 0.0859, 0.7126, 0.828], ["O", "4e", 0.0996, 0.6631, 0.6631], ["O", "4e", 0.1303, 0.2255, 0.1963], ["O", "4e", 0.2462, 0.6393, 0.4131], ["O", "4e", 0.3616, 0.2274, -0.0012], ["O", "4e", 0.4685, 0.5236, 0.2147]], "relaxed_in": "r²SCAN+rVV10", "starting_structure": "a measured one from the Crystallography Open Database"}, "ground_state": {"method": "r²SCAN+rVV10", "program": "dft", "energy_above_hull_meV_per_atom": 117, "magnetic_order": "antiferromagnetic"}, "notes_on_the_results": {"notes": ["By Löwdin's projections, Cu's d orbitals hold 9.24 electrons, and dxy + dx²−y² − (dxz + dyz)/2 − dz² is −0.67, with z along the axis of Vzz. These counts move charge from anions to cations, so they compare only between sites with like neighbours, and to about 0.03 electron. A positive imbalance makes Vzz more positive, but uneven p orbitals, which aren't counted, often outweigh it."]}, "run_times": {"this_property": ["r²SCAN+rVV10 single point with electric field gradients (48 atoms, 96 k-points, spin-polarised): 2.0 min on 16 vCPUs (Intel Xeon).", "r²SCAN+rVV10 single point (48 atoms, 96 k-points, spin-polarised): 2.6 min on 16 vCPUs (Intel Xeon).", "Together these used 73 vCPU-minutes."]}}